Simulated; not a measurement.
{"formula": "C12H14N4S2", "space_group": "P-1", "property": "spin–orbit splittings at the band edges", "method": {"name": "r²SCAN with spin–orbit coupling", "program": "dft", "known_error": "In our tests on 11 semiconductors with no atom heavier than tellurium, r²SCAN's split-off energies were typically 5% under the measured ones (in Carrier and Wei, arXiv:cond-mat/0403409), while its gaps are usually too narrow, and its spin splittings have had only one test against measurement (Sakano et al., arXiv:1205.3005)."}, "notes": ["The bands, and so the gap, were made self-consistent with spin–orbit coupling, with no atom moved.", "The crystal has an inversion, which with time reversal keeps every level twofold, so no band's spins are split.", "Coordinates of k are in the reciprocal axes of the conventional cell.", "The remaining notes are on the crystal's structure and ground state.", "In a crystal of molecules, the gap in r²SCAN+rVV10 was typically 35 to 45% narrower than by G₀W₀ in our tests."], "structure": {"cell": {"a": 5.301, "b": 7.508, "c": 8.177, "alpha": 85.84, "beta": 85.04, "gamma": 78.4}, "sites": [["C", "2i", 0.011, 0.2853, 0.1635], ["C", "2i", 0.014, 0.7763, 0.1501], ["C", "2i", 0.202, 0.1499, 0.934], ["C", "2i", 0.2191, 0.6705, 0.062], ["C", "2i", 0.3299, 0.2396, 0.4231], ["C", "2i", 0.3662, 0.0371, 0.4703], ["H", "2i", 0.0248, 0.7991, 0.2781], ["H", "2i", 0.2189, 0.0103, 0.566], ["H", "2i", 0.3692, 0.0618, 0.8759], ["H", "2i", 0.3377, 0.965, 0.3638], ["H", "2i", 0.3586, 0.3159, 0.5267], ["H", "2i", 0.3964, 0.607, 0.1181], ["H", "2i", 0.4647, 0.2682, 0.3204], ["N", "2i", 0.2092, 0.639, 0.9049], ["N", "2i", 0.2174, 0.18, 0.0919], ["S", "2i", 0.0077, 0.3423, 0.368]], "relaxed_in": "r²SCAN+rVV10", "starting_structure": "a measured one from the Crystallography Open Database"}, "values": {"r²SCAN_gap_without_the_coupling_eV": 2.98, "r²SCAN_gap_with_the_coupling_eV": 2.98, "valence_top_at": "near k = (0.54, 0.29, 0.21)", "conduction_bottom_at": "near k = (0.02, 0.27, −0.48)", "valence_spin_splitting_meV": 0, "valence_spin_splitting_coefficient_α_eV_Å": 0, "conduction_spin_splitting_meV": 0, "conduction_spin_splitting_coefficient_α_eV_Å": 0}, "ground_state": {"method": "r²SCAN+rVV10", "program": "dft", "energy_above_hull_meV_per_atom": 216, "magnetic_order": "none"}, "notes_on_the_results": {"notes": ["Without the coupling, neither edge is a threefold level that lies clear of the other bands, so no split-off energy is given.", "The remaining notes are on the crystal's structure and ground state.", "Its volume ends 7% smaller than in the measured structure from which it began. The calculation leaves out thermal and zero-point expansion."]}, "run_times": {"this_property": ["r²SCAN single point, 2 runs (32 atoms): 4 s (36 k-points) and 9 s (126 k-points) on 16 vCPUs (AMD EPYC).", "r²SCAN single point with band energies, 3 runs (32 atoms, 36 k-points): from 6 s (bands at 15 k-points) to 11 s (bands at 138 k-points) on 16 vCPUs (AMD EPYC), summing to 26 s.", "r²SCAN+SOC single point with band energies (32 atoms, 36 k-points, with a search for the band edges over many further k-points): 14 s on 16 vCPUs (AMD EPYC).", "Together these used 14 vCPU-minutes."]}}